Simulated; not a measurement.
{"formula": "La4RuSb", "space_group": "P2_1/m", "property": "magnetic ground state among collinear orders", "method": {"name": "r²SCAN", "program": "dft", "known_error": "On metals with no moment on V to Ni or in an f shell in our tests, it told rightly whether a magnet has a net moment or is an antiferromagnet in 4 of 7, gave moments to 7 of 18 that have no magnetic order, and made weak magnets' moments several times too large. Its competing phases and elements may have used any of our builds. Put on one zero, their energies agreed within 0.13 meV per atom in nine of ten, but about one magnetic run in fifty ended in another state."}, "notes": ["The moments are spins alone, and a site's is that within a sphere whose radius is about 0.4 of its atom's shortest bond.", "A label such as La1 counts that element's sites, in the structure's order.", "The values with spin–orbit coupling rest on a further run, with no atom moved and the spins started along c. All the others leave it out.", "The polarisation is averaged over about 0.1 eV."], "caution": "Some of these results are doubtful; see the notes after them.", "structure": {"cell": {"a": 6.474, "b": 6.997, "c": 8.53, "beta": 94.4}, "sites": [["La", "2e", 0.0786, 0.25, 0.0882], ["La", "2e", 0.8382, 0.25, 0.6043], ["La", "4f", 0.4081, 0.502, 0.7874], ["Ru", "2e", 0.683, 0.25, 0.915], ["Sb", "2e", 0.2967, 0.25, 0.4529]], "relaxed_in": "r²SCAN", "starting_structure": "a calculated one from the Alexandria database"}, "values": {"magnetic_order": "ferromagnetic", "kind_of_order_is_decided_in_this_method": false, "net_moment_μB_per_formula_unit": 0.49, "magnetisation_T": 0.03, "site_moments_μB": {"La1": 0.05, "La2": 0.03}, "spin_polarisation_at_fermi_level_percent": 3, "with_spin_orbit": {"net_spin_moment_μB_per_formula_unit": 0.51}, "without_it_on_the_same_k_points": {"net_spin_moment_μB_per_formula_unit": 0.51}, "list_of_orders": [{"order": "parallel spins", "energy_meV_per_magnetic_atom": 0}, {"order": "no moments", "energy_meV_per_magnetic_atom": 7.4}]}, "ground_state": {"method": "r²SCAN", "program": "dft", "energy_above_hull_meV_per_atom": 83}, "notes_on_the_results": {"notes": ["By their coarse meshes of k-points, the list's energies can be several meV off.", "The magnetic order is undecided, since a rougher run with opposed spins, which are slight within the atomic spheres, ended near or below parallel spins and wasn't followed up. The values are for the lowest of the other states. DFT often gives a metal weak moments that the real one lacks, so this one's may not be real.", "No state is clearly lower than this one, of those found from seven collinear starts. The list's distances and energies, per magnetic atom, are from rougher runs with fewer k-points, on the structure relaxed from parallel spins. With the two compared states relaxed and with the full k-points, the best other state lies 4.6 meV per magnetic atom higher. Most of the moment lies outside the spheres of the atoms that count as magnetic, so these energies aren't couplings between those atoms' spins. One rougher run, whose opposed spins are slight within the atomic spheres, ended 2.2 meV per magnetic atom above parallel spins, and isn't counted among the other states. So parallel spins may lead by less or not at all. The atoms that count as magnetic here are half of the La."]}}